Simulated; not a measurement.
{"formula": "Ca5Cu6O12", "space_group": "P2/c", "property": "vacancy", "of": {"defect": "Cu vacancy", "charge": 0}, "method": {"name": "r²SCAN supercell, relaxed in a fixed cell", "program": "dft", "known_error": "In 25 pure metals the vacancy's energy was 0.3 eV from the measured one on average and up to 1.1 eV off, and five vacancies other than O's in compounds with a gap were 0.2 to 1.1 eV too low; no alloy or metallic compound was checked, and of magnetic compounds only two oxides, whose O vacancies were 0.3 and 0.9 eV too high."}, "notes": ["Only the neutral defect was calculated, though in a crystal with a gap a charged one may cost less.", "An element's sites are numbered in the order in which the structure lists them.", "The remaining notes are on the crystal's structure and ground state.", "r²SCAN can choose the wrong magnetic order, or give one to a crystal that really has none."], "caution": "The crystal's structure or ground state is in some doubt; see the notes after the results.", "values": {"formation_energy_with_its_atom_put_in_its_element_eV": null, "element_as": null, "change_of_net_moment_muB": null}, "structure": {"cell": {"a": 5.434, "b": 6.354, "c": 16.799, "beta": 104.76}, "sites": [["Ca", "2e", 0, 0.26, 0.25], ["Ca", "4g", 0.005, 0.2505, 0.452], ["Ca", "4g", 0.0126, 0.2443, 0.8545], ["Cu", "2b", 0.5, 0.5, 0], ["Cu", "2f", 0.5, 0.018, 0.25], ["Cu", "4g", 0.4929, 0.0126, 0.082], ["Cu", "4g", 0.494, 0.4828, 0.6655], ["O", "4g", 0.2485, 0.4407, 0.5649], ["O", "4g", 0.2513, 0.0613, 0.9771], ["O", "4g", 0.2524, 0.0496, 0.1527], ["O", "4g", 0.2637, 0.4568, 0.3929], ["O", "4g", 0.264, 0.4693, 0.7323], ["O", "4g", 0.2704, 0.0038, 0.8117]], "relaxed_in": "r²SCAN", "starting_structure": "a calculated one from the Materials Project"}, "ground_state": {"method": "r²SCAN", "program": "dft", "energy_above_hull_meV_per_atom": 14, "magnetic_order": "antiferromagnetic"}, "notes_on_the_results": {"notes": ["Its energy isn't settled. The crystal itself has a lower form, into which the defect lets it relax. With the atom put back, the supercell of 184 atoms relaxes to 2 meV per atom under the crystal, or 0.44 eV in all. There O has moved furthest, by 0.17 Å, and to within 0.1 Å the space group is P2_1/c. It changes the moments of atoms over 5.0 Å away by up to 0.6 μB, so the supercell has left the crystal's magnetic state. In a supercell of 184 atoms that repeats every 12.6 Å, the calculation gave 2.20 eV for the vacancy on Cu3, against fcc Cu (space group Fm-3m). The vacancy is set against the supercell relaxed without it, which lies 0.44 eV under the undistorted crystal. The cell's net moment changed by 3.00 μB. A lone vacancy's energy in this crystal may be very different, so nothing here counts as a value. A learned potential (PET-OMat) gave DFT its first guess. 11 further starting structures for DFT, on three of the sites, had a new bond between two of the vacancy's anions. Those gave no clearly lower form.", "The remaining notes are on the crystal's structure and ground state.", "Without a U, the gap in r²SCAN of a compound with moments on an open d shell can be several times too narrow."]}, "run_times": {"this_property": ["Choice of a supercell: 1 s on 16 vCPUs (Intel Xeon).", "The learned potential PET-OMat, relaxations of a supercell with a vacancy (183 atoms, 4 defect positions): 4.5 min on 16 vCPUs (AMD EPYC).", "r²SCAN relaxation in a fixed cell, 17 runs (9 k-points, spin-polarised): from 8.2 min (183 atoms, 8 steps) to 51 min (183 atoms, 20 steps) on 16 vCPUs (AMD EPYC), summing to 7.9 h.", "r²SCAN single point, 16 runs (spin-polarised): from 71 s (92 atoms, 18 k-points) to 15 min (183 atoms, 9 k-points) on 16 vCPUs (AMD EPYC), summing to 2.3 h.", "Together these used 165 vCPU-hours.", "Its runs, timed or not, include those on the perfect crystal, but not any shared ones behind its element's energy."]}}